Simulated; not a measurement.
{"formula": "FeGe2", "space_group": "Fm-3m", "property": "optical response and colour of a metal", "method": {"name": "r²SCAN", "program": "dft", "known_error": "In our tests on 21 metals, its reflectance near 633 nm missed the measured one by 4 percentage points in the median, but by 19 to 28 in copper, TiN and AuAl₂, and in an earlier test by 38 in VN."}, "notes": ["The spectrum is that of independent particles, without local fields or spin–orbit coupling. The free electrons' damping isn't calculated, but taken as 0.1 eV. The transitions between bands are smeared by 0.1 eV, and their lifetimes, which would smooth peaks and dips, are left out.", "A reflectance is a flat surface's at normal incidence, and the colour is that of its mirror reflection in daylight. They and ε are means over polarisations. The film is free-standing and has that mean ε, and the sunlight is AM1.5G. The sphere is far smaller than the wavelength, and a value for a range is a mean over photon energy. The dip is the lowest clear local minimum from 390 to 750 nm, and its place is only rough.", "These are the figures of the magnetic order that is given, and can change much with that order. The plasma energy and colour can be far off if the moments are false. Its magnetic order, with its orbitals, has less symmetry than the structure, and so adds to any difference between polarisations. Domains, or warmth, would average that part out.", "The lowest plasmon is taken as the first energy at which ε₁ rises through zero with an ε₂ under 2, or under 5 if that zero is sharp. The strongest peak of energy loss can lie far higher. Over 8 eV ε₁ often grazes zero, so the plasmon can be many eV wide, and another zero could have counted. Its energy hasn't been tested against measurement.", "The remaining notes are on the crystal's structure and ground state.", "r²SCAN puts the magnetic metals Cr, Fe and Co too low in energy beside many of their compounds, so one that has been made can seem unstable, most of all where that element is among its competing phases.", "r²SCAN can give a metal moments that are too large, or that the real one lacks, and can choose the wrong order."], "caution": "The crystal's structure or ground state is in some doubt; see the notes after the results.", "values": {"unscreened_plasma_energy_of_free_electrons_eV": 3.55, "polarisation_of_plasmon_and_onset": "in the direction in which the crystal conducts best", "lowest_plasmon_eV": 17.95, "interband_onset_eV": null, "reflectance_percent": {"450 nm": 50, "550 nm": 57, "633 nm": 58, "650 nm": 58}, "permittivity_at_633_nm": {"ε1": 0.19, "ε2": 27}, "dip_in_reflectance": {"wavelength_nm": 450, "reflectance_percent": 50}, "interband_ε2": {"0.5 eV": 82, "0.75 eV": 54, "1 eV": 41, "1.25 eV": 36, "1.5 eV": 32, "2 eV": 27, "3 eV": 22, "5 eV": 12}, "colour_CIELAB": {"L*": 80, "a*": 1, "b*": 6, "C*": 6}, "sunlight_absorbed_by_an_opaque_piece_percent": 40, "daylight_through_a_10_nm_film_percent": 19, "width_of_hyperbolic_range_eV": null, "absorption_of_a_small_sphere_in_water_um2_per_um3": {"400 to 700 nm": 12, "700 to 1350 nm": 4.1}, "mean_interband_ε2_from_800_to_2500_nm": 46}, "structure": {"cell": {"a": 5.78}, "sites": [["Fe", "4a", 0, 0, 0], ["Ge", "8c", 0.25, 0.25, 0.25]], "relaxed_in": "r²SCAN", "starting_structure": "a guess, made by putting other elements into a known structure and scaling its cell"}, "ground_state": {"method": "r²SCAN", "program": "dft", "energy_above_hull_meV_per_atom": 244, "magnetic_order": "antiferromagnetic"}, "notes_on_the_results": {"notes": ["The free electrons' plasma energy is 3.55 eV (4.2 along c, 3.2 at 10° from a and 3.2 at 10° from b). The plasmon is given for light polarised in the direction in which the crystal conducts best. That polarisation's ε₁ first rises through zero at 0.94 eV, but with an ε₂ of 33 that is too damped to count as a plasmon. The lowest zero that is sharp, or has little loss, is the plasmon at 17.95 eV.", "Up to 8 eV, the mean ε₂ of the transitions between bands has a local peak of 22 at 3.1 eV. For light polarised in the direction in which the crystal conducts best, the ε₂ of the transitions between bands is already over 1 at 0.3 eV, the lowest energy that is looked at, so no onset is given. A clear window, in which it stays under 1 just above the plasmon, is looked for only where the plasmon lies under 5 eV.", "At 633 nm, by axis, ε is −0.45 + 26i along a, −0.45 + 26i along b and 1.5 + 30i along c.", "The absorption of a small sphere of it in water has no strong, clear peak between 0.5 and 5 eV, but rises to 39 μm² per μm³ by 5 eV. The sphere's plasmon needs ε₁ near −3.5 and a small ε₂.", "From 0.95 eV to 2.06 eV, ε₁ is negative for one polarisation and positive for another, and that is the widest of several such stretches. But to count as hyperbolic it has to be larger in size than ε₂ in both, and no such range is 0.05 eV wide. Within that stretch it comes nearest at 1.32 eV, where ε is −4.5 + 36i along b and 11 + 34i along c.", "The order of its spins splits polarisations that the structure makes alike, so its contrast between polarisations and any hyperbolic range may owe something to that order, and aren't given as values.", "The remaining notes are on the crystal's structure and ground state.", "Another structure of this formula, one from the Materials Project in space group I4/mcm, lies 115 meV per atom below the crystal.", "In its magnetic order, a distortion strains the crystal by up to 0.8%, which is averaged out in the structure that is given."]}, "run_times": {"this_property": ["r²SCAN single point with independent-particle optics (6 atoms, 864 k-points, 86 bands, k·p interpolation between the k-points, spin-polarised): 94 s on 4 vCPUs (AMD EPYC)."]}}